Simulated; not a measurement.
{"material": "amorphous AlNbO₄ on 4H-SiC", "family": "amorphous insulators on GaN and silicon carbide", "design": {"channel": "4H-SiC", "host": "Nb", "guest": "Al", "share": 0.5, "nitrogen": 0}, "what": "one periodic stack of amorphous AlNbO₄ and 4H-SiC(0001), with two interfaces", "formula": "Al17Nb17C120H24O80Si120", "method": "Quenched from the melt with the learned potential PET-MAD, and partly relaxed in r²SCAN with the channel's inner planes held. The barriers use this stack's line-up, HSE06 edges for the channel, and dielectric-dependent PBE0 edges for the vibrating glass. The channel is two mirrored halves, whose backs are capped with hydrogen and face each other across a gap.", "check_against_measurements": {"summary": "Barriers for holes were compared with 18 photoemission values from three groups, mostly of simple oxides on GaN. A change of insulator within one group's values was 0.63 eV off, against 1.03 eV for predicting no change, but among the metal oxides alone it was hardly better than predicting no change. Barriers for electrons failed the same check (1.6 eV off, no better than no change), and oxynitrides, the interface's own dipole and the other properties are unchecked.", "properties": {"barrier for holes": {"bar": "missed, with an error in a change of 0.63 eV, where 0.5 was allowed and predicting no change gives 1.03", "least_change_taken_as_resolved": "0.65 eV"}}, "failed": {"barrier for electrons": "an error in a change of 1.63 eV, against a bar of 0.50 and 1.60 for predicting no change"}}, "known_limit": "Against 12 measured cases on GaN and SiC, ten of this method's conduction edges were within about 0.8 eV, as often high as low. MgO's was about 3 eV too low, and that of an oxide of Al and Ti 1.5 eV too high. So a change in the barrier for electrons between insulators was no better than predicting none.", "caveats": ["By our own rule, a cell is partly crystallised if its cations' strongest Bragg peak is over half a perfect crystal's. Glassy ones have 0.15 to 0.4 of it, and some lie between.", "The hybrid's gaps of these glasses can miss those of real films by about 2 eV either way. Silica's is 9.9 eV against a measured 8.9 (Afanas'ev and Stesmans, 2000), and MgO's barriers on GaN are 2.3 eV for holes and 0.1 for electrons, against a measured 1.2 and 2.8 (Supardan and colleagues, 2019)."], "against_photoemission": "This very pair wasn't compared. In the check's Al₂O₃ on 4H-SiC, the insulator's conduction edge over the channel's valence edge is 0.82 eV below one group's measured value, and the barrier for holes is 0.71 eV above one group's measured value. In the check's Al₂Hf₂O₇ on 4H-SiC, the insulator's conduction edge over the channel's valence edge is 0.24 eV below one group's measured value, and the barrier for holes is 1.01 eV above one group's measured value. This design may miss by another amount.", "quench_ps": 14.1, "partly_crystallised": false, "strongest_bragg_peak_of_the_cations": 0.248, "barriers_ev": {"electrons": -0.17, "holes": 2.899}, "r2scan_gap_at_one_k_point_ev": 1.574, "largest_force_left_ev_angstrom": 0.235, "structure_from_learned_potential": {"lattice_angstrom": [[9.228, 5.328, 0.0], [-9.228, 5.328, 0.0], [0.0, 0.0, 44.913]], "sites_fractional": [["Si", 0.0007, 0.5077, 0.6095], ["Si", 0.1659, 0.8351, 0.6098], ["Si", 0.9996, 0.0029, 0.6095], ["Si", 0.1699, 0.3373, 0.61], ["Si", 0.3321, 0.6708, 0.6108], ["Si", 0.3291, 0.1655, 0.6097], ["Si", 0.4975, 0.5051, 0.6114], ["Si", 0.6657, 0.8359, 0.6089], ["Si", 0.4948, 0.0043, 0.6121], ["Si", 0.6694, 0.3378, 0.6118], ["Si", 0.8307, 0.6692, 0.6098], ["Si", 0.835, 0.1711, 0.6112], ["C", 0.1675, 0.6703, 0.5956], ["C", 0.3307, 0.0012, 0.5954], ["C", 0.1655, 0.1694, 0.5954], ["C", 0.3331, 0.5045, 0.5961], ["C", 0.4983, 0.8378, 0.5969], ["C", 0.4993, 0.3363, 0.5981], ["C", 0.6639, 0.6679, 0.5958], ["C", 0.833, 0.0035, 0.5961], ["C", 0.6662, 0.1686, 0.5978], ["C", 0.833, 0.5027, 0.5953], ["C", 0.9994, 0.836, 0.5964], ["C", 0.0016, 0.3383, 0.597], ["Si", 0.167, 0.6673, 0.554], ["Si", 0.3329, 1.0, 0.554], ["Si", 0.1665, 0.167, 0.5539], ["Si", 0.3334, 0.5009, 0.5543], ["Si", 0.4993, 0.8343, 0.5546], ["Si", 0.5001, 0.3341, 0.555], ["Si", 0.6658, 0.6662, 0.5541], ["Si", 0.8332, 0.0008, 0.5541], ["Si", 0.6664, 0.1668, 0.5551], ["Si", 0.833, 0.5001, 0.5541], ["Si", 0.0001, 0.8338, 0.5543], ["Si", 0.0001, 0.3342, 0.5545], ["C", 0.1667, 0.5, 0.5402], ["C", 0.3333, 0.8333, 0.5402], ["C", 0.1667, 1.0, 0.5402], ["C", 0.3333, 0.3333, 0.5402], ["C", 0.5, 0.6667, 0.5402], ["C", 0.5, 0.1667, 0.5402], ["C", 0.6667, 0.5, 0.5402], ["C", 0.8333, 0.8333, 0.5402], ["C", 0.6667, 1.0, 0.5402], ["C", 0.8333, 0.3333, 0.5402], ["C", 0.0, 0.6667, 0.5402], ["C", 0.0, 0.1667, 0.5402], ["Si", 0.1667, 0.5, 0.498], ["Si", 0.3333, 0.8333, 0.498], ["Si", 0.1667, 1.0, 0.498], ["Si", 0.3333, 0.3333, 0.498], ["Si", 0.5, 0.6667, 0.498], ["Si", 0.5, 0.1667, 0.498], ["Si", 0.6667, 0.5, 0.498], ["Si", 0.8333, 0.8333, 0.498], ["Si", 0.6667, 1.0, 0.498], ["Si", 0.8333, 0.3333, 0.498], ["Si", 0.0, 0.6667, 0.498], ["Si", 0.0, 0.1667, 0.498], ["C", 0.1667, 0.6667, 0.484], ["C", 0.3333, 0.0, 0.484], ["C", 0.1667, 0.1667, 0.484], ["C", 0.3333, 0.5, 0.484], ["C", 0.5, 0.8333, 0.484], ["C", 0.5, 0.3333, 0.484], ["C", 0.6667, 0.6667, 0.484], ["C", 0.8333, 0.0, 0.484], ["C", 0.6667, 0.1667, 0.484], ["C", 0.8333, 0.5, 0.484], ["C", 0.0, 0.8333, 0.484], ["C", 0.0, 0.3333, 0.484], ["Si", 0.1667, 0.6667, 0.442], ["Si", 0.3333, 0.0, 0.442], ["Si", 0.1667, 0.1667, 0.442], ["Si", 0.3333, 0.5, 0.442], ["Si", 0.5, 0.8333, 0.442], ["Si", 0.5, 0.3333, 0.442], ["Si", 0.6667, 0.6667, 0.442], ["Si", 0.8333, 0.0, 0.442], ["Si", 0.6667, 0.1667, 0.442], ["Si", 0.8333, 0.5, 0.442], ["Si", 0.0, 0.8333, 0.442], ["Si", 0.0, 0.3333, 0.442], ["C", 1.0, 0.5, 0.4281], ["C", 0.1667, 0.8333, 0.4281], ["C", 0.0, 0.0, 0.4281], ["C", 0.1667, 0.3333, 0.4281], ["C", 0.3333, 0.6667, 0.4281], ["C", 0.3333, 0.1667, 0.4281], ["C", 0.5, 0.5, 0.4281], ["C", 0.6667, 0.8333, 0.4281], ["C", 0.5, 1.0, 0.4281], ["C", 0.6667, 0.3333, 0.4281], ["C", 0.8333, 0.6667, 0.4281], ["C", 0.8333, 0.1667, 0.4281], ["Si", 1.0, 0.5, 0.3859], ["Si", 0.1667, 0.8333, 0.3859], ["Si", 0.0, 0.0, 0.3859], ["Si", 0.1667, 0.3333, 0.3859], ["Si", 0.3333, 0.6667, 0.3859], ["Si", 0.3333, 0.1667, 0.3859], ["Si", 0.5, 0.5, 0.3859], ["Si", 0.6667, 0.8333, 0.3859], ["Si", 0.5, 1.0, 0.3859], ["Si", 0.6667, 0.3333, 0.3859], ["Si", 0.8333, 0.6667, 0.3859], ["Si", 0.8333, 0.1667, 0.3859], ["C", 0.1667, 0.6667, 0.3719], ["C", 0.3333, 0.0, 0.3719], ["C", 0.1667, 0.1667, 0.3719], ["C", 0.3333, 0.5, 0.3719], ["C", 0.5, 0.8333, 0.3719], ["C", 0.5, 0.3333, 0.3719], ["C", 0.6667, 0.6667, 0.3719], ["C", 0.8333, 0.0, 0.3719], ["C", 0.6667, 0.1667, 0.3719], ["C", 0.8333, 0.5, 0.3719], ["C", 0.0, 0.8333, 0.3719], ["C", 0.0, 0.3333, 0.3719], ["H", 0.1667, 0.6667, 0.3481], ["H", 0.3333, 0.0, 0.3481], ["H", 0.1667, 0.1667, 0.3481], ["H", 0.3333, 0.5, 0.3481], ["H", 0.5, 0.8333, 0.3481], ["H", 0.5, 0.3333, 0.3481], ["H", 0.6667, 0.6667, 0.3481], ["H", 0.8333, 0.0, 0.3481], ["H", 0.6667, 0.1667, 0.3481], ["H", 0.8333, 0.5, 0.3481], ["H", 0.0, 0.8333, 0.3481], ["H", 0.0, 0.3333, 0.3481], ["Si", 0.0001, 0.5091, 0.9999], ["Si", 0.172, 0.8398, 0.9989], ["Si", 0.9993, 0.0076, 0.9996], ["Si", 0.1705, 0.3394, 0.0004], ["Si", 0.3362, 0.6659, 0.9984], ["Si", 0.3367, 0.1678, 1.0], ["Si", 0.5008, 0.4986, 0.0024], ["Si", 0.6695, 0.8344, 0.9998], ["Si", 0.5008, 0.002, 0.0007], ["Si", 0.6674, 0.3399, 0.9999], ["Si", 0.8325, 0.67, 0.0015], ["Si", 0.8357, 0.1727, 0.9992], ["C", 0.1712, 0.6722, 0.013], ["C", 0.3341, 0.0021, 0.0145], ["C", 0.1683, 0.1702, 0.0131], ["C", 0.3344, 0.5017, 0.0148], ["C", 0.5014, 0.8339, 0.0131], ["C", 0.4995, 0.3327, 0.0155], ["C", 0.6662, 0.6672, 0.015], ["C", 0.834, 0.0047, 0.0142], ["C", 0.6688, 0.171, 0.0131], ["C", 0.8338, 0.5042, 0.0149], ["C", 0.003, 0.8397, 0.0131], ["C", 0.0031, 0.3404, 0.0133], ["Si", 0.1679, 0.6679, 0.0554], ["Si", 0.3331, 0.0, 0.0561], ["Si", 0.1668, 0.1672, 0.0558], ["Si", 0.333, 0.5002, 0.0564], ["Si", 0.5, 0.8331, 0.0555], ["Si", 0.4999, 0.3328, 0.0566], ["Si", 0.6666, 0.6667, 0.0565], ["Si", 0.8333, 0.0008, 0.0559], ["Si", 0.6672, 0.1674, 0.0555], ["Si", 0.8332, 0.5005, 0.0563], ["Si", 0.0009, 0.8349, 0.0557], ["Si", 0.0006, 0.3348, 0.0557], ["C", 0.1667, 0.5, 0.07], ["C", 0.3333, 0.8333, 0.07], ["C", 0.1667, 1.0, 0.07], ["C", 0.3333, 0.3333, 0.07], ["C", 0.5, 0.6667, 0.07], ["C", 0.5, 0.1667, 0.07], ["C", 0.6667, 0.5, 0.07], ["C", 0.8333, 0.8333, 0.07], ["C", 0.6667, 1.0, 0.07], ["C", 0.8333, 0.3333, 0.07], ["C", 0.0, 0.6667, 0.07], ["C", 0.0, 0.1667, 0.07], ["Si", 0.1667, 0.5, 0.1121], ["Si", 0.3333, 0.8333, 0.1121], ["Si", 0.1667, 1.0, 0.1121], ["Si", 0.3333, 0.3333, 0.1121], ["Si", 0.5, 0.6667, 0.1121], ["Si", 0.5, 0.1667, 0.1121], ["Si", 0.6667, 0.5, 0.1121], ["Si", 0.8333, 0.8333, 0.1121], ["Si", 0.6667, 1.0, 0.1121], ["Si", 0.8333, 0.3333, 0.1121], ["Si", 0.0, 0.6667, 0.1121], ["Si", 0.0, 0.1667, 0.1121], ["C", 0.1667, 0.6667, 0.1262], ["C", 0.3333, 0.0, 0.1262], ["C", 0.1667, 0.1667, 0.1262], ["C", 0.3333, 0.5, 0.1262], ["C", 0.5, 0.8333, 0.1262], ["C", 0.5, 0.3333, 0.1262], ["C", 0.6667, 0.6667, 0.1262], ["C", 0.8333, 0.0, 0.1262], ["C", 0.6667, 0.1667, 0.1262], ["C", 0.8333, 0.5, 0.1262], ["C", 0.0, 0.8333, 0.1262], ["C", 0.0, 0.3333, 0.1262], ["Si", 0.1667, 0.6667, 0.1682], ["Si", 0.3333, 0.0, 0.1682], ["Si", 0.1667, 0.1667, 0.1682], ["Si", 0.3333, 0.5, 0.1682], ["Si", 0.5, 0.8333, 0.1682], ["Si", 0.5, 0.3333, 0.1682], ["Si", 0.6667, 0.6667, 0.1682], ["Si", 0.8333, 0.0, 0.1682], ["Si", 0.6667, 0.1667, 0.1682], ["Si", 0.8333, 0.5, 0.1682], ["Si", 0.0, 0.8333, 0.1682], ["Si", 0.0, 0.3333, 0.1682], ["C", 1.0, 0.5, 0.1821], ["C", 0.1667, 0.8333, 0.1821], ["C", 0.0, 0.0, 0.1821], ["C", 0.1667, 0.3333, 0.1821], ["C", 0.3333, 0.6667, 0.1821], ["C", 0.3333, 0.1667, 0.1821], ["C", 0.5, 0.5, 0.1821], ["C", 0.6667, 0.8333, 0.1821], ["C", 0.5, 1.0, 0.1821], ["C", 0.6667, 0.3333, 0.1821], ["C", 0.8333, 0.6667, 0.1821], ["C", 0.8333, 0.1667, 0.1821], ["Si", 1.0, 0.5, 0.2242], ["Si", 0.1667, 0.8333, 0.2242], ["Si", 0.0, 0.0, 0.2242], ["Si", 0.1667, 0.3333, 0.2242], ["Si", 0.3333, 0.6667, 0.2242], ["Si", 0.3333, 0.1667, 0.2242], ["Si", 0.5, 0.5, 0.2242], ["Si", 0.6667, 0.8333, 0.2242], ["Si", 0.5, 1.0, 0.2242], ["Si", 0.6667, 0.3333, 0.2242], ["Si", 0.8333, 0.6667, 0.2242], ["Si", 0.8333, 0.1667, 0.2242], ["C", 0.1667, 0.6667, 0.2383], ["C", 0.3333, 0.0, 0.2383], ["C", 0.1667, 0.1667, 0.2383], ["C", 0.3333, 0.5, 0.2383], ["C", 0.5, 0.8333, 0.2383], ["C", 0.5, 0.3333, 0.2383], ["C", 0.6667, 0.6667, 0.2383], ["C", 0.8333, 0.0, 0.2383], ["C", 0.6667, 0.1667, 0.2383], ["C", 0.8333, 0.5, 0.2383], ["C", 0.0, 0.8333, 0.2383], ["C", 0.0, 0.3333, 0.2383], ["H", 0.1667, 0.6667, 0.2621], ["H", 0.3333, 0.0, 0.2621], ["H", 0.1667, 0.1667, 0.2621], ["H", 0.3333, 0.5, 0.2621], ["H", 0.5, 0.8333, 0.2621], ["H", 0.5, 0.3333, 0.2621], ["H", 0.6667, 0.6667, 0.2621], ["H", 0.8333, 0.0, 0.2621], ["H", 0.6667, 0.1667, 0.2621], ["H", 0.8333, 0.5, 0.2621], ["H", 0.0, 0.8333, 0.2621], ["H", 0.0, 0.3333, 0.2621], ["O", 0.8568, 0.1769, 0.6476], ["O", 0.665, 0.7072, 0.7033], ["O", 0.3571, 0.7075, 0.741], ["O", 0.1805, 0.3313, 0.6464], ["O", 0.2174, 0.37, 0.8585], ["O", 0.7755, 0.9307, 0.9125], ["Nb", 0.9849, 0.1428, 0.6724], ["Al", 0.0056, 0.1941, 0.9456], ["O", 0.3739, 0.5372, 0.6979], ["Nb", 0.5388, 0.7079, 0.6763], ["O", 0.1765, 0.0225, 0.6987], ["O", 0.8409, 0.691, 0.965], ["Al", 0.5016, 0.3183, 0.945], ["O", 0.8392, 0.4159, 0.7735], ["O", 0.3375, 0.6373, 0.9626], ["O", 0.7801, 0.6837, 0.8138], ["O", 0.6102, 0.0227, 0.7451], ["Al", 0.8366, 0.8593, 0.9425], ["O", 0.6352, 0.1158, 0.8017], ["Nb", 0.2856, 0.0497, 0.8522], ["O", 0.3097, 0.1451, 0.6457], ["O", 0.5954, 0.6993, 0.7722], ["O", 0.2185, 0.2791, 0.7937], ["Al", 0.3513, 0.4929, 0.9445], ["O", 0.3501, 0.5581, 0.9077], ["Nb", 0.3969, 0.4209, 0.878], ["O", 0.1758, 0.8468, 0.9616], ["O", 0.0539, 0.6664, 0.7491], ["O", 0.6597, 0.8245, 0.645], ["O", 0.0251, 0.2408, 0.9072], ["Al", 0.242, 0.542, 0.7221], ["O", 0.4506, 0.8868, 0.9108], ["O", 0.1182, 0.5323, 0.6974], ["O", 0.2711, 0.8227, 0.6949], ["O", 0.0602, 0.8406, 0.7952], ["O", 0.9616, 0.8288, 0.9215], ["O", 0.8355, 0.8357, 0.8595], ["O", 0.8935, 0.1875, 0.7652], ["O", 0.179, 0.4508, 0.758], ["O", 0.3333, 0.911, 0.7687], ["Nb", 0.0435, 0.6205, 0.8756], ["Al", 0.9618, 0.8823, 0.77], ["O", 0.4856, 0.4779, 0.9661], ["O", 0.6589, 0.3582, 0.9646], ["O", 0.3676, 0.9247, 0.8303], ["Nb", 0.389, 0.0036, 0.9292], ["O", 0.8251, 0.66, 0.6455], ["Al", 0.3873, 0.7722, 0.8383], ["O", 0.4461, 0.0826, 0.7088], ["O", 0.1582, 0.6947, 0.9138], ["O", 0.1626, 0.2639, 0.6987], ["O", 0.8584, 0.1868, 0.9633], ["O", 0.0043, 0.5355, 0.6461], ["Al", 0.3792, 0.2623, 0.7834], ["Nb", 0.2001, 0.4871, 0.7975], ["O", 0.479, 0.5148, 0.648], ["Nb", 0.0189, 0.2832, 0.8672], ["Al", 0.9512, 0.8353, 0.8293], ["O", 0.0328, 0.3224, 0.8162], ["Al", 0.8362, 0.5174, 0.6616], ["O", 0.0167, 0.732, 0.85], ["O", 0.5577, 0.8324, 0.855], ["O", 0.3381, 0.2496, 0.7444], ["O", 0.3491, 0.1681, 0.9635], ["O", 0.852, 0.7353, 0.7483], ["O", 0.4684, 0.0101, 0.6476], ["Al", 0.4446, 0.0443, 0.7957], ["O", 0.1577, 0.6333, 0.8032], ["Nb", 0.994, 0.6883, 0.938], ["O", 0.2709, 0.9787, 0.891], ["O", 0.1749, 0.3384, 0.9619], ["O", 0.6939, 0.3562, 0.6476], ["O", 0.5435, 0.5604, 0.8567], ["O", 0.1713, 0.8269, 0.6468], ["O", 0.9975, 0.0105, 0.646], ["O", 0.8957, 0.5645, 0.9041], ["O", 0.4837, 0.9977, 0.9649], ["Al", 0.1758, 0.1452, 0.7241], ["O", 0.991, 0.5391, 0.9645], ["O", 0.5128, 0.1871, 0.9194], ["O", 0.6871, 0.8274, 0.9645], ["O", 0.2554, 0.6773, 0.866], ["O", 0.5216, 0.2104, 0.7669], ["Nb", 0.587, 0.6171, 0.8098], ["O", 0.3889, 0.6268, 0.8157], ["Nb", 0.3082, 0.002, 0.6742], ["Nb", 0.7424, 0.9225, 0.8726], ["O", 0.3884, 0.2483, 0.8644], ["O", 0.1042, 0.0116, 0.8448], ["O", 0.353, 0.1311, 0.8103], ["O", 0.5289, 0.8562, 0.6948], ["O", 0.4178, 0.3794, 0.9183], ["Nb", 0.4344, 0.8937, 0.7272], ["O", 0.9102, 0.9622, 0.8016], ["O", 0.7181, 0.3095, 0.7255], ["O", 0.8854, 0.0428, 0.7025], ["O", 0.9654, 0.4219, 0.8648], ["O", 0.0585, 0.0584, 0.7548], ["Nb", 0.5252, 0.287, 0.7232], ["O", 0.8705, 0.5591, 0.6989], ["O", 0.3243, 0.672, 0.6475], ["O", 0.9877, 0.0247, 0.9619], ["O", 0.4508, 0.3302, 0.6908], ["Al", 0.6663, 0.6655, 0.7403], ["Nb", 0.0124, 0.1581, 0.7894], ["Al", 0.3266, 0.3819, 0.6741], ["O", 0.8604, 0.1095, 0.8546], ["Al", 0.1728, 0.6623, 0.6694], ["O", 0.6385, 0.4879, 0.7406], ["Nb", 0.8613, 0.5438, 0.7393], ["Al", 0.3261, 0.7068, 0.9038], ["O", 0.5053, 0.4309, 0.7992], ["Nb", 0.7209, 0.2126, 0.7662], ["Al", 0.1606, 0.7676, 0.7791]]}, "structure_after_r2scan": {"lattice_angstrom": [[9.228, 5.328, 0.0], [-9.228, 5.328, 0.0], [0.0, 0.0, 44.913]], "sites_fractional": [["Si", 0.0017, 0.5063, 0.6092], ["Si", 0.1641, 0.8353, 0.6083], ["Si", 0.9996, 0.0056, 0.6104], ["Si", 0.1717, 0.3349, 0.6093], ["Si", 0.3304, 0.6652, 0.6106], ["Si", 0.3307, 0.1661, 0.6103], ["Si", 0.5005, 0.5004, 0.6094], ["Si", 0.6647, 0.8318, 0.6091], ["Si", 0.4929, 0.0005, 0.6119], ["Si", 0.6687, 0.3348, 0.6108], ["Si", 0.831, 0.6667, 0.6103], ["Si", 0.8343, 0.1702, 0.6115], ["C", 0.1674, 0.6694, 0.5956], ["C", 0.331, 0.0016, 0.5955], ["C", 0.1664, 0.1675, 0.5955], ["C", 0.3345, 0.5018, 0.5957], ["C", 0.4974, 0.8344, 0.5974], ["C", 0.4998, 0.3326, 0.5969], ["C", 0.6658, 0.6663, 0.5955], ["C", 0.8316, 0.0022, 0.5969], ["C", 0.6652, 0.1654, 0.5979], ["C", 0.834, 0.5015, 0.5954], ["C", 0.9968, 0.8363, 0.5968], ["C", 0.0025, 0.3369, 0.5974], ["Si", 0.167, 0.667, 0.5538], ["Si", 0.3332, 0.0006, 0.554], ["Si", 0.1667, 0.1664, 0.5539], ["Si", 0.3335, 0.5003, 0.554], ["Si", 0.4991, 0.8336, 0.5547], ["Si", 0.5, 0.3329, 0.5545], ["Si", 0.6665, 0.6661, 0.5539], ["Si", 0.833, 0.0005, 0.5544], ["Si", 0.6663, 0.1659, 0.555], ["Si", 0.8334, 0.5002, 0.554], ["Si", 0.9991, 0.834, 0.5543], ["Si", 0.0003, 0.3339, 0.5545], ["C", 0.1667, 0.5, 0.5402], ["C", 0.3333, 0.8333, 0.5402], ["C", 0.1667, 1.0, 0.5402], ["C", 0.3333, 0.3333, 0.5402], ["C", 0.5, 0.6667, 0.5402], ["C", 0.5, 0.1667, 0.5402], ["C", 0.6667, 0.5, 0.5402], ["C", 0.8333, 0.8333, 0.5402], ["C", 0.6667, 1.0, 0.5402], ["C", 0.8333, 0.3333, 0.5402], ["C", 0.0, 0.6667, 0.5402], ["C", 0.0, 0.1667, 0.5402], ["Si", 0.1667, 0.5, 0.498], ["Si", 0.3333, 0.8333, 0.498], ["Si", 0.1667, 1.0, 0.498], ["Si", 0.3333, 0.3333, 0.498], ["Si", 0.5, 0.6667, 0.498], ["Si", 0.5, 0.1667, 0.498], ["Si", 0.6667, 0.5, 0.498], ["Si", 0.8333, 0.8333, 0.498], ["Si", 0.6667, 1.0, 0.498], ["Si", 0.8333, 0.3333, 0.498], ["Si", 0.0, 0.6667, 0.498], ["Si", 0.0, 0.1667, 0.498], ["C", 0.1667, 0.6667, 0.484], ["C", 0.3333, 0.0, 0.484], ["C", 0.1667, 0.1667, 0.484], ["C", 0.3333, 0.5, 0.484], ["C", 0.5, 0.8333, 0.484], ["C", 0.5, 0.3333, 0.484], ["C", 0.6667, 0.6667, 0.484], ["C", 0.8333, 0.0, 0.484], ["C", 0.6667, 0.1667, 0.484], ["C", 0.8333, 0.5, 0.484], ["C", 0.0, 0.8333, 0.484], ["C", 0.0, 0.3333, 0.484], ["Si", 0.1667, 0.6667, 0.442], ["Si", 0.3333, 0.0, 0.442], ["Si", 0.1667, 0.1667, 0.442], ["Si", 0.3333, 0.5, 0.442], ["Si", 0.5, 0.8333, 0.442], ["Si", 0.5, 0.3333, 0.442], ["Si", 0.6667, 0.6667, 0.442], ["Si", 0.8333, 0.0, 0.442], ["Si", 0.6667, 0.1667, 0.442], ["Si", 0.8333, 0.5, 0.442], ["Si", 0.0, 0.8333, 0.442], ["Si", 0.0, 0.3333, 0.442], ["C", 1.0, 0.5, 0.4281], ["C", 0.1667, 0.8333, 0.4281], ["C", 0.0, 0.0, 0.4281], ["C", 0.1667, 0.3333, 0.4281], ["C", 0.3333, 0.6667, 0.4281], ["C", 0.3333, 0.1667, 0.4281], ["C", 0.5, 0.5, 0.4281], ["C", 0.6667, 0.8333, 0.4281], ["C", 0.5, 1.0, 0.4281], ["C", 0.6667, 0.3333, 0.4281], ["C", 0.8333, 0.6667, 0.4281], ["C", 0.8333, 0.1667, 0.4281], ["Si", 1.0, 0.5, 0.3859], ["Si", 0.1667, 0.8333, 0.3859], ["Si", 0.0, 0.0, 0.3859], ["Si", 0.1667, 0.3333, 0.3859], ["Si", 0.3333, 0.6667, 0.3859], ["Si", 0.3333, 0.1667, 0.3859], ["Si", 0.5, 0.5, 0.3859], ["Si", 0.6667, 0.8333, 0.3859], ["Si", 0.5, 1.0, 0.3859], ["Si", 0.6667, 0.3333, 0.3859], ["Si", 0.8333, 0.6667, 0.3859], ["Si", 0.8333, 0.1667, 0.3859], ["C", 0.1667, 0.6667, 0.3719], ["C", 0.3333, 0.0, 0.3719], ["C", 0.1667, 0.1667, 0.3719], ["C", 0.3333, 0.5, 0.3719], ["C", 0.5, 0.8333, 0.3719], ["C", 0.5, 0.3333, 0.3719], ["C", 0.6667, 0.6667, 0.3719], ["C", 0.8333, 0.0, 0.3719], ["C", 0.6667, 0.1667, 0.3719], ["C", 0.8333, 0.5, 0.3719], ["C", 0.0, 0.8333, 0.3719], ["C", 0.0, 0.3333, 0.3719], ["H", 0.1667, 0.6667, 0.3481], ["H", 0.3333, 0.0, 0.3481], ["H", 0.1667, 0.1667, 0.3481], ["H", 0.3333, 0.5, 0.3481], ["H", 0.5, 0.8333, 0.3481], ["H", 0.5, 0.3333, 0.3481], ["H", 0.6667, 0.6667, 0.3481], ["H", 0.8333, 0.0, 0.3481], ["H", 0.6667, 0.1667, 0.3481], ["H", 0.8333, 0.5, 0.3481], ["H", 0.0, 0.8333, 0.3481], ["H", 0.0, 0.3333, 0.3481], ["Si", 0.9981, 0.5029, 0.0007], ["Si", 0.1721, 0.834, 0.9984], ["Si", 0.9977, 0.0003, 0.9998], ["Si", 0.166, 0.332, 0.0014], ["Si", 0.3335, 0.6623, 0.9993], ["Si", 0.3369, 0.1662, 0.9993], ["Si", 0.5002, 0.4949, 0.0013], ["Si", 0.6699, 0.8305, 0.9995], ["Si", 0.4999, 0.9956, 0.001], ["Si", 0.6662, 0.3326, 0.9999], ["Si", 0.8313, 0.664, 0.0011], ["Si", 0.8344, 0.1667, 0.9993], ["C", 0.1692, 0.6677, 0.0134], ["C", 0.3334, 0.9988, 0.0138], ["C", 0.167, 0.1647, 0.013], ["C", 0.3327, 0.497, 0.0145], ["C", 0.5011, 0.829, 0.0134], ["C", 0.5, 0.3303, 0.0149], ["C", 0.6658, 0.6632, 0.0145], ["C", 0.8336, 0.0001, 0.0143], ["C", 0.6675, 0.1651, 0.0131], ["C", 0.8315, 0.4987, 0.0147], ["C", 0.0027, 0.8341, 0.0124], ["C", 0.0005, 0.3353, 0.0136], ["Si", 0.1676, 0.6674, 0.0557], ["Si", 0.3329, 0.9995, 0.0559], ["Si", 0.1667, 0.1661, 0.0558], ["Si", 0.333, 0.4995, 0.0563], ["Si", 0.5002, 0.8321, 0.0557], ["Si", 0.5, 0.3326, 0.0563], ["Si", 0.6664, 0.6657, 0.0562], ["Si", 0.8331, 1.0, 0.056], ["Si", 0.6669, 0.1663, 0.0556], ["Si", 0.8323, 0.4995, 0.0563], ["Si", 0.0009, 0.8339, 0.0555], ["Si", 0.0, 0.3339, 0.056], ["C", 0.1667, 0.5, 0.07], ["C", 0.3333, 0.8333, 0.07], ["C", 0.1667, 1.0, 0.07], ["C", 0.3333, 0.3333, 0.07], ["C", 0.5, 0.6667, 0.07], ["C", 0.5, 0.1667, 0.07], ["C", 0.6667, 0.5, 0.07], ["C", 0.8333, 0.8333, 0.07], ["C", 0.6667, 1.0, 0.07], ["C", 0.8333, 0.3333, 0.07], ["C", 0.0, 0.6667, 0.07], ["C", 0.0, 0.1667, 0.07], ["Si", 0.1667, 0.5, 0.1121], ["Si", 0.3333, 0.8333, 0.1121], ["Si", 0.1667, 1.0, 0.1121], ["Si", 0.3333, 0.3333, 0.1121], ["Si", 0.5, 0.6667, 0.1121], ["Si", 0.5, 0.1667, 0.1121], ["Si", 0.6667, 0.5, 0.1121], ["Si", 0.8333, 0.8333, 0.1121], ["Si", 0.6667, 1.0, 0.1121], ["Si", 0.8333, 0.3333, 0.1121], ["Si", 0.0, 0.6667, 0.1121], ["Si", 0.0, 0.1667, 0.1121], ["C", 0.1667, 0.6667, 0.1262], ["C", 0.3333, 0.0, 0.1262], ["C", 0.1667, 0.1667, 0.1262], ["C", 0.3333, 0.5, 0.1262], ["C", 0.5, 0.8333, 0.1262], ["C", 0.5, 0.3333, 0.1262], ["C", 0.6667, 0.6667, 0.1262], ["C", 0.8333, 0.0, 0.1262], ["C", 0.6667, 0.1667, 0.1262], ["C", 0.8333, 0.5, 0.1262], ["C", 0.0, 0.8333, 0.1262], ["C", 0.0, 0.3333, 0.1262], ["Si", 0.1667, 0.6667, 0.1682], ["Si", 0.3333, 0.0, 0.1682], ["Si", 0.1667, 0.1667, 0.1682], ["Si", 0.3333, 0.5, 0.1682], ["Si", 0.5, 0.8333, 0.1682], ["Si", 0.5, 0.3333, 0.1682], ["Si", 0.6667, 0.6667, 0.1682], ["Si", 0.8333, 0.0, 0.1682], ["Si", 0.6667, 0.1667, 0.1682], ["Si", 0.8333, 0.5, 0.1682], ["Si", 0.0, 0.8333, 0.1682], ["Si", 0.0, 0.3333, 0.1682], ["C", 1.0, 0.5, 0.1821], ["C", 0.1667, 0.8333, 0.1821], ["C", 0.0, 0.0, 0.1821], ["C", 0.1667, 0.3333, 0.1821], ["C", 0.3333, 0.6667, 0.1821], ["C", 0.3333, 0.1667, 0.1821], ["C", 0.5, 0.5, 0.1821], ["C", 0.6667, 0.8333, 0.1821], ["C", 0.5, 1.0, 0.1821], ["C", 0.6667, 0.3333, 0.1821], ["C", 0.8333, 0.6667, 0.1821], ["C", 0.8333, 0.1667, 0.1821], ["Si", 1.0, 0.5, 0.2242], ["Si", 0.1667, 0.8333, 0.2242], ["Si", 0.0, 0.0, 0.2242], ["Si", 0.1667, 0.3333, 0.2242], ["Si", 0.3333, 0.6667, 0.2242], ["Si", 0.3333, 0.1667, 0.2242], ["Si", 0.5, 0.5, 0.2242], ["Si", 0.6667, 0.8333, 0.2242], ["Si", 0.5, 1.0, 0.2242], ["Si", 0.6667, 0.3333, 0.2242], ["Si", 0.8333, 0.6667, 0.2242], ["Si", 0.8333, 0.1667, 0.2242], ["C", 0.1667, 0.6667, 0.2383], ["C", 0.3333, 0.0, 0.2383], ["C", 0.1667, 0.1667, 0.2383], ["C", 0.3333, 0.5, 0.2383], ["C", 0.5, 0.8333, 0.2383], ["C", 0.5, 0.3333, 0.2383], ["C", 0.6667, 0.6667, 0.2383], ["C", 0.8333, 0.0, 0.2383], ["C", 0.6667, 0.1667, 0.2383], ["C", 0.8333, 0.5, 0.2383], ["C", 0.0, 0.8333, 0.2383], ["C", 0.0, 0.3333, 0.2383], ["H", 0.1667, 0.6667, 0.2621], ["H", 0.3333, 0.0, 0.2621], ["H", 0.1667, 0.1667, 0.2621], ["H", 0.3333, 0.5, 0.2621], ["H", 0.5, 0.8333, 0.2621], ["H", 0.5, 0.3333, 0.2621], ["H", 0.6667, 0.6667, 0.2621], ["H", 0.8333, 0.0, 0.2621], ["H", 0.6667, 0.1667, 0.2621], ["H", 0.8333, 0.5, 0.2621], ["H", 0.0, 0.8333, 0.2621], ["H", 0.0, 0.3333, 0.2621], ["O", 0.8588, 0.1827, 0.6484], ["O", 0.6794, 0.6863, 0.7045], ["O", 0.3235, 0.6375, 0.7338], ["O", 0.1876, 0.3264, 0.6463], ["O", 0.2097, 0.3312, 0.8611], ["O", 0.7637, 0.876, 0.9093], ["Nb", 0.0091, 0.1821, 0.6719], ["Al", 0.0019, 0.1763, 0.9464], ["O", 0.3945, 0.5075, 0.6943], ["Nb", 0.5536, 0.6801, 0.6763], ["O", 0.1676, 0.9972, 0.6974], ["O", 0.841, 0.6795, 0.9641], ["Al", 0.5094, 0.2727, 0.9419], ["O", 0.8138, 0.3454, 0.7743], ["O", 0.3274, 0.6346, 0.9631], ["O", 0.7623, 0.5994, 0.8119], ["O", 0.5862, 0.9587, 0.7445], ["Al", 0.8361, 0.8374, 0.9429], ["O", 0.6086, 0.0441, 0.8021], ["Nb", 0.2671, 0.989, 0.8522], ["O", 0.3194, 0.1626, 0.6473], ["O", 0.5869, 0.6457, 0.7716], ["O", 0.1933, 0.2059, 0.7958], ["Al", 0.3377, 0.4856, 0.9496], ["O", 0.3391, 0.5028, 0.9105], ["Nb", 0.4012, 0.375, 0.8798], ["O", 0.1812, 0.8316, 0.9602], ["O", 0.0341, 0.5875, 0.7482], ["O", 0.6605, 0.8113, 0.6451], ["O", 0.0125, 0.1903, 0.9072], ["Al", 0.2366, 0.4527, 0.7176], ["O", 0.4439, 0.8311, 0.9117], ["O", 0.1038, 0.4444, 0.6932], ["O", 0.2424, 0.7721, 0.6926], ["O", 0.0462, 0.7708, 0.7937], ["O", 0.9687, 0.8135, 0.9214], ["O", 0.8127, 0.7531, 0.8578], ["O", 0.8703, 0.116, 0.7708], ["O", 0.1886, 0.3889, 0.7569], ["O", 0.3131, 0.8397, 0.7682], ["Nb", 0.0313, 0.5612, 0.8762], ["Al", 0.9529, 0.823, 0.7694], ["O", 0.4818, 0.4779, 0.9651], ["O", 0.6605, 0.3372, 0.964], ["O", 0.3475, 0.8589, 0.83], ["Nb", 0.3763, 0.9427, 0.9292], ["O", 0.8248, 0.6513, 0.6462], ["Al", 0.3781, 0.7135, 0.8385], ["O", 0.4236, 0.0249, 0.7093], ["O", 0.1493, 0.6455, 0.9142], ["O", 0.2016, 0.2658, 0.6996], ["O", 0.8576, 0.1766, 0.9634], ["O", 0.005, 0.5294, 0.6466], ["Al", 0.3523, 0.1923, 0.7827], ["Nb", 0.1965, 0.4209, 0.7967], ["O", 0.4912, 0.4958, 0.6462], ["Nb", 0.0141, 0.2314, 0.8669], ["Al", 0.9312, 0.7557, 0.8274], ["O", 0.0252, 0.2697, 0.8175], ["Al", 0.8317, 0.5046, 0.6615], ["O", 0.004, 0.6574, 0.8473], ["O", 0.5534, 0.784, 0.8538], ["O", 0.3137, 0.1872, 0.7437], ["O", 0.3493, 0.168, 0.9629], ["O", 0.8439, 0.6738, 0.7482], ["O", 0.4593, 0.999, 0.6476], ["Al", 0.4195, 0.9749, 0.7958], ["O", 0.1424, 0.5584, 0.8009], ["Nb", 0.9931, 0.6675, 0.9369], ["O", 0.2598, 0.914, 0.8902], ["O", 0.1675, 0.3276, 0.9627], ["O", 0.691, 0.3484, 0.6464], ["O", 0.5294, 0.5032, 0.8541], ["O", 0.1597, 0.838, 0.6448], ["O", 0.0029, 0.0345, 0.6471], ["O", 0.8902, 0.5409, 0.9038], ["O", 0.481, 0.9769, 0.9651], ["Al", 0.1347, 0.1043, 0.723], ["O", 0.9883, 0.5268, 0.965], ["O", 0.493, 0.1277, 0.9181], ["O", 0.6915, 0.825, 0.9643], ["O", 0.2461, 0.6194, 0.8665], ["O", 0.4982, 0.1447, 0.7678], ["Nb", 0.5742, 0.5527, 0.8082], ["O", 0.3805, 0.5723, 0.8151], ["Nb", 0.2914, 0.969, 0.6733], ["Nb", 0.7415, 0.8634, 0.8694], ["O", 0.3518, 0.187, 0.8658], ["O", 0.0826, 0.9345, 0.8442], ["O", 0.3328, 0.0666, 0.8106], ["O", 0.5137, 0.8125, 0.6938], ["O", 0.503, 0.3771, 0.9123], ["Nb", 0.406, 0.8306, 0.7258], ["O", 0.8854, 0.8781, 0.8017], ["O", 0.6983, 0.2467, 0.7265], ["O", 0.9554, 0.0818, 0.7065], ["O", 0.945, 0.3602, 0.8675], ["O", 0.0399, 0.0028, 0.7569], ["Nb", 0.5049, 0.2259, 0.7245], ["O", 0.856, 0.5027, 0.6994], ["O", 0.3143, 0.6475, 0.6469], ["O", 0.9866, 0.0102, 0.9618], ["O", 0.4686, 0.2967, 0.6914], ["Al", 0.6608, 0.6136, 0.7398], ["Nb", 0.9863, 0.0835, 0.795], ["Al", 0.3503, 0.3414, 0.6701], ["O", 0.8803, 0.0457, 0.8498], ["Al", 0.165, 0.6019, 0.6716], ["O", 0.6244, 0.433, 0.741], ["Nb", 0.8386, 0.4746, 0.7398], ["Al", 0.3149, 0.6528, 0.9038], ["O", 0.4748, 0.3673, 0.7967], ["Nb", 0.6963, 0.1419, 0.7671], ["Al", 0.1403, 0.6915, 0.7779]]}, "definitions": "The barrier for holes is the channel's valence edge less the insulator's, and that for electrons is the insulator's conduction edge less the channel's. By our own rule, the glass's valence edge passes over one filled level for every 20 anions, which in oxides usually puts it 0.2 to 0.7 eV under the highest, and with nitrogen can put it further. Its conduction edge passes over up to as many empty levels that are spread over fewer than ten atoms.", "run_times": ["r²SCAN and HSE06 on the channel's crystal (8 atoms): 8 s on 16 vCPUs (Intel Xeon).", "melt, quench and vibrations of the glass with PET-MAD, 6 runs (108 atoms): 1,263 to 2,820 s each on 4 vCPUs (AMD EPYC, Intel Xeon).", "r²SCAN relaxation of the glass in the DFT code, 6 runs (108 atoms): 169 to 514 s each on 16 vCPUs (AMD EPYC, Intel Xeon).", "levels of the glass in the DFT code, once with HSE06 and twice with dielectric-dependent PBE0, 6 runs (108 atoms): 266 to 486 s each on 16 vCPUs (AMD EPYC, Intel Xeon).", "melt and quench of the insulator on the channel with PET-MAD, 10 runs (282 atoms): 1,141 to 1,993 s each on 16 vCPUs (AMD EPYC).", "r²SCAN relaxation of the stack in the DFT code, 10 runs (378 atoms): 244 to 596 s each on 16 vCPUs (AMD EPYC, Intel Xeon)."]}